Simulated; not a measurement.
{"formula": "V5Cr4Ru", "space_group": "P4/mmm", "property": "optical response and colour of a metal", "method": {"name": "r²SCAN", "program": "dft", "known_error": "In our tests on 21 metals, its reflectance near 633 nm missed the measured one by 4 percentage points in the median, but by 19 to 28 in copper, TiN and AuAl₂, and in an earlier test by 38 in VN."}, "notes": ["The spectrum is that of independent particles, without local fields or spin–orbit coupling. The free electrons' damping isn't calculated, but taken as 0.1 eV. The transitions between bands are smeared by 0.1 eV, and their lifetimes, which would smooth peaks and dips, are left out.", "A reflectance is a flat surface's at normal incidence, and the colour is that of its mirror reflection in daylight. They and ε are means over polarisations. The film is free-standing and has that mean ε, and the sunlight is AM1.5G. The sphere is far smaller than the wavelength, and a value for a range is a mean over photon energy.", "These are the figures of the magnetic order that is given, and can change much with that order. The plasma energy and colour can be far off if the moments are false.", "The lowest plasmon is taken as the first energy at which ε₁ rises through zero with an ε₂ under 2, or under 5 if that zero is sharp. The strongest peak of energy loss can lie far higher. Over 8 eV ε₁ often grazes zero, so the plasmon can be many eV wide, and another zero could have counted. Its energy hasn't been tested against measurement.", "The remaining notes are on the crystal's structure and ground state.", "r²SCAN puts the magnetic metals Cr, Fe and Co too low in energy beside many of their compounds, so one that has been made can seem unstable, most of all where that element is among its competing phases.", "r²SCAN can give a metal moments that are too large, or that the real one lacks, and can choose the wrong order."], "caution": "The crystal's structure or ground state is in some doubt; see the notes after the results.", "values": {"unscreened_plasma_energy_of_free_electrons_eV": 4.98, "least_unscreened_plasma_energy_over_polarisations_eV": 3.87, "polarisation_of_plasmon_and_onset": "across c", "lowest_plasmon_eV": 10.5, "interband_onset_eV": null, "reflectance_percent": {"450 nm": 60, "550 nm": 58, "633 nm": 56, "650 nm": 55}, "permittivity_at_633_nm": {"ε1": 18, "ε2": 31}, "interband_ε2": {"0.5 eV": 45, "0.75 eV": 24, "1 eV": 20, "1.25 eV": 20, "1.5 eV": 23, "2 eV": 32, "3 eV": 32, "5 eV": 10}, "colour_CIELAB": {"L*": 81, "a*": 0, "b*": -2, "C*": 2}, "sunlight_absorbed_by_an_opaque_piece_percent": 41, "daylight_through_a_10_nm_film_percent": 12, "width_of_hyperbolic_range_eV": 0.0, "absorption_of_a_small_sphere_in_water_um2_per_um3": {"400 to 700 nm": 6.9, "700 to 1350 nm": 4.6}, "mean_interband_ε2_from_800_to_2500_nm": 24}, "structure": {"cell": {"a": 2.946, "c": 14.745}, "sites": [["V", "1a", 0, 0, 0], ["V", "2g", 0, 0, 0.199], ["V", "2g", 0, 0, 0.3958], ["Cr", "2h", 0.5, 0.5, 0.0999], ["Cr", "2h", 0.5, 0.5, 0.2992], ["Ru", "1d", 0.5, 0.5, 0.5]], "relaxed_in": "r²SCAN", "starting_structure": "a calculated one from the Open Quantum Materials Database"}, "ground_state": {"method": "r²SCAN", "program": "dft", "energy_above_hull_meV_per_atom": 53, "magnetic_order": "ferrimagnetic", "kind_of_order_is_decided_in_this_method": false}, "notes_on_the_results": {"notes": ["The free electrons' plasma energy is 4.98 eV (5.5 across c and 3.9 along c). The plasmon is given for light polarised across c, where the crystal conducts best. That polarisation's ε₁ first rises through zero at 1.06 eV, but with an ε₂ of 22 that is too damped to count as a plasmon. The lowest zero that is sharp, or has little loss, is the plasmon at 10.50 eV.", "Up to 8 eV, the mean ε₂ of the transitions between bands has local peaks of 35 at 2.5 eV and 4.4 at 7.3 eV. For light polarised across c, the ε₂ of the transitions between bands is already over 1 at 0.3 eV, the lowest energy that is looked at, so no onset is given. A clear window, in which it stays under 1 just above the plasmon, is looked for only where the plasmon lies under 5 eV.", "Between 0.5 and 5 eV, a small sphere of it in water absorbs with its most prominent peak at 1.11 eV, where its cross-section for each volume is 5.2 μm² per μm³ and ε is −0.72 + 21i for the polarisation that absorbs most. By 5 eV that cross-section has risen further, to 33. The sphere's plasmon needs ε₁ near −3.5 and a small ε₂.", "From 2.99 eV to 3.25 eV, ε₁ is negative for one polarisation and positive for another, and that is the widest of several such stretches. But to count as hyperbolic it has to be larger in size than ε₂ in both, and no such range is 0.05 eV wide. Within that stretch it comes nearest at 3.21 eV, where ε is −0.90 + 31i across c and 0.94 + 33i along c.", "The remaining notes are on the crystal's structure and ground state.", "The magnetic order is undecided, since the lowest states are too close to rank with confidence."]}, "run_times": {"this_property": ["r²SCAN single point with independent-particle optics (10 atoms, 676 k-points, 91 empty bands, k·p interpolation between the k-points, spin-polarised): 45 min on 16 vCPUs (AMD EPYC)."]}}